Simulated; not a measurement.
{"formula": "Fe17Ni12", "space_group": "I-43m", "property": "electric field gradients and quadrupole couplings", "method": {"name": "r²SCAN", "program": "our DFT code", "known_error": "In our tests on 74 crystals, none a known magnet or with a U, 83 quadrupole couplings lay typically 10% from the measured ones, but small ones can be far off, and in four salts with nearly degenerate d orbitals Fe's Mössbauer splittings were mostly 1.6 to 3 times too large."}, "notes": ["The gradients are for atoms at rest. Vzz is the tensor's principal value of largest size. A coupling is the size of eQVzz/h, for the isotope's tabulated quadrupole moment Q (Stone, IAEA, INDC(NDS)-0833, 2021). A site's number counts its element's sites in the structure's order.", "The gradient at Ni is less sure than the known error says. In our repeats of gradients over 0.3 × 10²¹ V/m² that passed our other checks, our DFT code's and VASP's sizes differed by over a quarter at 17 of 48 sites of Ni and 12 of 44 of Ir, against 4% of all others.", "The gradients are those of the magnetic state, whose order, uneven filling of the orbitals or slight distortion can give a site a gradient or an asymmetry that the structure's symmetry forbids. Where it makes a site's atoms differ, the largest is given. An NQR line leaves out the hyperfine field of that order, which would split it.", "The remaining notes are on the crystal's structure and ground state.", "r²SCAN puts the magnetic metals Cr, Fe and Co too low in energy beside many of their compounds, so one that has been made can seem unstable, most of all where that element is among its competing phases.", "r²SCAN can give a metal moments that are too large, or that the real one lacks, and can choose the wrong order."], "caution": "Some of these results are doubtful; see the notes after them.", "values": {"sites": {"Fe1": {"Vzz_1e21_V_per_m2": 0.0}, "Fe2": {"Vzz_1e21_V_per_m2": 2.62, "asymmetry": 0.0}, "Fe3": {"Vzz_1e21_V_per_m2": 2.49, "asymmetry": 0.1}, "Ni": {"Vzz_1e21_V_per_m2": -1.39, "asymmetry": 0.16, "Vzz_axis": "at 64° to its shortest bond (to Ni)", "isotope": "61Ni", "quadrupole_coupling_size_MHz": 5.43, "highest_NQR_line_MHz": 2.73}}}, "structure": {"cell": {"a": 8.738}, "sites": [["Fe", "2a", 0, 0, 0], ["Fe", "8c", 0.1773, 0.1773, 0.1773], ["Fe", "24g", 0.1409, 0.1409, 0.4572], ["Ni", "24g", 0.0936, 0.0936, 0.7166]], "relaxed_in": "r²SCAN", "starting_structure": "a calculated one from the Alexandria database"}, "ground_state": {"method": "r²SCAN", "program": "our DFT code", "energy_above_hull_meV_per_atom": 78, "magnetic_order": "ferromagnetic"}, "notes_on_the_results": {"notes": ["By Löwdin's projections, Ni's d orbitals hold 8.80 electrons, and dxy + dx²−y² − (dxz + dyz)/2 − dz² is −0.03, with z along the axis of Vzz. These counts move charge from anions to cations, so they compare only between sites with like neighbours, and to about 0.03 electron. A positive imbalance makes Vzz more positive, but uneven p orbitals, which aren't counted, often outweigh it.", "At Fe2 and Fe3, a coarser mesh of k-points may change the gradient by up to a quarter, or by 0.04 × 10²¹ V/m² where it is small."]}, "run_times": {"this_property": ["Our DFT code, r²SCAN single point with electric field gradients, 2 runs (29 atoms, spin-polarised): 2.2 min (7×7×7 k-mesh) and 2.2 min (6×6×6 k-mesh) on 16 vCPUs (Intel Xeon).", "Our DFT code, r²SCAN single point (29 atoms, 7×7×7 k-mesh, spin-polarised): 3.0 min on 16 vCPUs (Intel Xeon).", "Together these used 2.0 vCPU-hours."]}}